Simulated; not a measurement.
{"material": "amorphous SiO₂/largely crystalline HfO₂ with an oxide layer of 75% La and 25% Al", "family": "dipole layers between amorphous silica and largely crystalline hafnia", "design": {"dopant": "La", "codopant": "Al", "share": 25}, "added_cations_1e14_per_cm2": {"Al": 1.81, "La": 5.44}, "method": "Learned potentials made this structure. NEP89 quenched the two films, and PET-MAD relaxed them, and then, with every mass set to 25 u, melted the middle of the stack at 5000 K, held it at 3200 K for 4.5 ps, cooled it to 1400 K in 9 ps and then to 100 K, and relaxed it. r²SCAN at 500 eV (PAW, Γ point, dipole correction) then relaxed it for up to 12 steps, towards 0.12 eV/Å. Atoms tagged 0 stayed where the potentials put them, and those tagged 2 moved as one body. The undoped stacks' and crystalline oxides' values were calculated beforehand in the DFT code, with the same PAW files. A threshold shift is the vacuum step of a blank, which is the same stack with a layer of HfO₂, less this stack's.", "check_against_measurements": "This method missed its check: for six elements, differences between mean shifts were 0.32 V off, where 0.25 was allowed and predicting no change gives 0.44. That supports a large change's direction, and not its size. The other quantities are unchecked. Measured with Al alone, in other stacks: +40 mV for each 10¹⁴/cm² (Suarez-Segovia et al., IEEE Electron Device Letters), and +0.12 V for 0.56 nm of its oxide (Zheng et al., IEEE Transactions on Electron Devices, 2022).", "limits": "There is no silicon channel, gate metal or fixed charge, and the layer was put at the interface by hand. The potentials have no explicit long-range electrostatics. PET-MAD's energies favour large dipoles more than r²SCAN's do, so it probably exaggerates differences between layers. The slab's free faces can set its gap. The melt's height is fixed by an assumed volume for each oxide, which the added thickness mostly repeats.", "note": "This is one small glass. Its step scatters from glass to glass by 0.6 to 1.2 V, depending on the layer, so only the mean of many is a prediction. A state's shares are as the DFT code divides it among the atoms, and another division would give other shares.", "zero_of_the_shifts": "The blank only adds HfO₂ to HfO₂, which should shift nothing, yet its vacuum step lies 0.26 ± 0.05 V from that of the stack with no layer, for an unknown cause. So the zero of these shifts is unsure by about that much, and those from the blank were mostly more negative than the measured ones.", "threshold_shift_of_all_cells_V": {"mean": -0.486, "standard_error": 0.073, "cells": 128, "mean_from_the_stack_with_no_layer": -0.221}, "r2SCAN": {"vacuum_step_hafnia_less_silica_eV": -0.037, "slab_gap_eV": 4.103, "highest_filled_state_shares": {"O": 0.95, "Si": 0.0, "Hf": 0.05, "La": 0.0, "Al": 0.0}, "lowest_empty_state_shares": {"O": 0.68, "Si": 0.27, "Hf": 0.01, "La": 0.04, "Al": 0.0}, "threshold_shift_V": -0.97, "largest_force_left_eV_per_angstrom": 0.041, "dopants": {"Al": {"effective_coordination_number": 3.94, "oxygen_bond_angstrom": 1.782, "share_of_its_oxygens_on_Si": 0.25, "share_of_its_oxygens_on_Hf": 0.75}, "La": {"effective_coordination_number": 5.5, "oxygen_bond_angstrom": 2.446, "share_of_its_oxygens_on_Si": 0.26, "share_of_its_oxygens_on_Hf": 0.78}}, "Si_O_Si_bridges": 43, "oxygens_on_one_Si": 9, "O_O_bonds": 0}, "structure_from_the_learned_potentials": {"cell_angstrom": [10.5, 10.5, 29.0], "elements": "O Si O Si O O O O O O Si O Si O O O O Si O Si O O O Si O O Si O O O O Si Si Si O O Si O Si O O O O O O O Si Si Si O Si O Si Si O Si O O O O Si O Si Si O O O O O O Si O O Hf O O Hf Hf Hf Hf O Hf O O Hf O Hf Hf Hf Hf O Hf O O O Hf O O Hf Hf O O O O O O O O O O O Hf Hf O O O O O Hf O Hf Hf O Hf Hf O O O Hf O O O O O O O Hf O O O O O O O La O La La O O La O O O O O O O Al O O Al La La", "tags": "01110011101001001010010001100110000011100011000111010000011110111111101121121222211212222111122112211222212212121121222121121112222112111112121111111111111111111111", "positions_angstrom": [[3.092, 1.121, 7.496], [10.452, 8.639, 11.461], [5.24, 6.119, 9.816], [5.57, 9.621, 10.588], [2.183, 6.984, 5.705], [3.866, 6.94, 7.746], [1.799, 2.486, 9.186], [9.954, 8.218, 9.937], [4.048, 3.021, 10.55], [9.058, 6.115, 8.414], [2.66, 9.698, 11.002], [5.565, 9.463, 7.338], [1.804, 0.98, 8.462], [10.428, 5.841, 10.447], [3.583, 2.873, 5.682], [0.832, 9.074, 6.344], [9.381, 3.083, 10.311], [8.568, 6.41, 6.904], [2.016, 10.333, 9.587], [7.041, 9.083, 7.9], [3.903, 4.361, 7.979], [9.212, 1.058, 14.956], [1.005, 6.893, 8.017], [4.42, 4.039, 6.465], [9.868, 6.897, 6.015], [6.418, 9.795, 11.918], [5.328, 2.029, 10.763], [9.535, 0.22, 5.336], [8.294, 2.97, 7.965], [1.427, 3.611, 11.434], [4.084, 8.884, 10.714], [8.001, 0.454, 5.868], [0.483, 0.132, 6.07], [3.167, 1.306, 5.891], [6.786, 10.088, 5.13], [8.024, 4.979, 6.281], [5.842, 3.657, 13.2], [7.775, 6.348, 11.303], [9.318, 5.968, 11.65], [7.524, 7.674, 7.146], [7.779, 2.079, 5.69], [0.487, 0.898, 7.517], [6.672, 9.008, 9.484], [9.938, 7.266, 12.539], [7.997, 10.326, 7.398], [5.934, 3.531, 6.672], [3.774, 6.914, 6.101], [7.977, 3.166, 9.523], [2.519, 3.546, 10.176], [1.564, 8.5, 11.423], [7.532, 3.424, 6.614], [5.782, 4.829, 12.037], [3.947, 5.738, 8.852], [5.308, 9.598, 5.741], [4.627, 8.132, 5.39], [0.841, 7.464, 6.493], [4.285, 0.281, 5.324], [6.845, 2.157, 10.104], [4.932, 0.599, 10.18], [9.805, 9.897, 12.125], [10.3, 3.295, 11.655], [4.343, 5.45, 5.637], [10.317, 6.813, 9.154], [6.455, 5.515, 10.728], [7.198, 4.559, 9.679], [2.936, 0.852, 15.606], [5.304, 6.218, 18.652], [2.752, 5.18, 9.881], [10.076, 2.051, 12.586], [1.712, 0.873, 5.259], [9.82, 7.092, 14.387], [5.752, 2.213, 12.356], [3.723, 3.074, 21.863], [8.539, 9.834, 15.896], [8.324, 8.954, 17.679], [8.924, 8.32, 23.817], [4.494, 6.29, 16.456], [10.22, 3.069, 23.446], [2.309, 8.322, 22.345], [4.972, 3.07, 23.447], [6.444, 10.07, 22.055], [3.494, 2.879, 19.659], [2.519, 8.39, 20.261], [8.973, 6.569, 21.86], [9.149, 6.519, 19.756], [8.923, 1.322, 23.817], [10.22, 6.569, 23.445], [10.222, 10.069, 23.446], [7.557, 1.32, 22.342], [9.071, 3.143, 19.798], [3.119, 4.737, 16.272], [9.458, 2.139, 16.767], [9.64, 4.606, 12.434], [8.972, 10.068, 21.86], [3.674, 8.322, 23.821], [3.623, 2.819, 15.85], [2.629, 0.234, 12.217], [3.674, 4.826, 23.822], [2.308, 4.823, 22.346], [3.608, 6.787, 19.727], [8.465, 6.269, 14.544], [0.865, 4.82, 23.868], [3.674, 1.323, 23.82], [8.924, 4.821, 23.818], [1.195, 6.572, 22.057], [5.035, 8.325, 19.907], [8.974, 3.07, 21.859], [6.117, 8.319, 23.866], [2.431, 1.255, 20.251], [6.446, 3.069, 22.057], [2.792, 4.837, 20.08], [4.972, 10.069, 23.447], [6.569, 8.14, 18.511], [9.241, 3.994, 16.053], [6.116, 1.319, 23.868], [7.862, 3.146, 18.129], [1.195, 3.07, 22.058], [1.195, 10.072, 22.057], [7.558, 4.82, 22.342], [10.199, 1.95, 18.733], [2.307, 1.321, 22.346], [6.706, 4.823, 18.313], [0.047, 7.469, 18.814], [7.557, 8.32, 22.342], [3.924, 10.043, 19.724], [7.926, 8.259, 20.191], [3.021, 10.058, 17.959], [3.723, 10.071, 21.862], [4.971, 6.569, 23.446], [6.444, 6.569, 22.055], [3.724, 6.573, 21.862], [5.306, 1.768, 16.57], [6.365, 5.072, 16.291], [0.866, 8.32, 23.87], [0.457, 0.647, 16.686], [7.893, 6.461, 18.202], [6.331, 1.588, 18.389], [4.914, 1.335, 19.858], [5.795, 10.093, 18.25], [0.866, 1.319, 23.87], [2.954, 6.864, 17.787], [6.116, 4.819, 23.868], [1.994, 3.045, 14.552], [8.044, 0.855, 17.287], [9.489, 10.074, 19.383], [9.798, 8.612, 14.869], [2.504, 5.233, 13.847], [1.148, 0.935, 13.926], [2.68, 2.451, 17.745], [6.958, 9.984, 14.808], [4.864, 9.966, 15.94], [7.231, 3.652, 13.984], [3.81, 6.86, 14.74], [0.634, 6.316, 14.901], [4.556, 3.764, 14.149], [10.181, 4.789, 19.251], [7.827, 1.386, 20.121], [5.249, 3.468, 18.717], [2.094, 0.815, 17.234], [5.661, 7.939, 16.692], [7.706, 4.789, 20.226], [7.863, 4.757, 15.238], [0.944, 5.8, 17.432], [7.917, 0.702, 12.892]]}, "structure_after_r2SCAN": {"cell_angstrom": [10.5, 10.5, 29.0], "elements": "O Si O Si O O O O O O Si O Si O O O O Si O Si O O O Si O O Si O O O O Si Si Si O O Si O Si O O O O O O O Si Si Si O Si O Si Si O Si O O O O Si O Si Si O O O O O O Si O O Hf O O Hf Hf Hf Hf O Hf O O Hf O Hf Hf Hf Hf O Hf O O O Hf O O Hf Hf O O O O O O O O O O O Hf Hf O O O O O Hf O Hf Hf O Hf Hf O O O Hf O O O O O O O Hf O O O O O O O La O La La O O La O O O O O O O Al O O Al La La", "tags": "01110011101001001010010001100110000011100011000111010000011110111111101121121222211212222111122112211222212212121121222121121112222112111112121111111111111111111111", "positions_angstrom": [[3.092, 1.121, 7.496], [10.489, 8.579, 11.434], [5.241, 6.118, 9.808], [5.566, 9.597, 10.531], [2.183, 6.984, 5.705], [3.866, 6.94, 7.746], [1.794, 2.474, 9.179], [9.956, 8.189, 9.919], [4.073, 2.982, 10.482], [9.058, 6.115, 8.414], [2.679, 9.644, 10.902], [5.565, 9.463, 7.338], [1.804, 0.98, 8.462], [10.462, 5.789, 10.403], [3.583, 2.873, 5.682], [0.832, 9.074, 6.344], [9.414, 3.137, 10.26], [8.568, 6.41, 6.904], [2.002, 10.276, 9.511], [7.041, 9.083, 7.9], [3.903, 4.361, 7.979], [9.322, 0.96, 14.781], [1.005, 6.893, 8.017], [4.42, 4.039, 6.465], [9.868, 6.897, 6.015], [6.357, 9.796, 11.88], [5.344, 1.971, 10.707], [9.535, 0.22, 5.336], [8.294, 2.97, 7.965], [1.472, 3.603, 11.408], [4.093, 8.841, 10.588], [8.001, 0.454, 5.868], [0.483, 0.132, 6.07], [3.167, 1.306, 5.891], [6.786, 10.088, 5.13], [8.024, 4.979, 6.281], [5.901, 3.558, 13.114], [7.808, 6.277, 11.269], [9.352, 5.905, 11.61], [7.524, 7.674, 7.146], [7.779, 2.079, 5.69], [0.487, 0.898, 7.517], [6.699, 8.97, 9.471], [10.009, 7.198, 12.462], [7.997, 10.326, 7.398], [5.934, 3.531, 6.672], [3.774, 6.914, 6.101], [7.99, 3.171, 9.517], [2.551, 3.527, 10.15], [1.601, 8.452, 11.36], [7.532, 3.424, 6.614], [5.807, 4.737, 11.964], [3.947, 5.738, 8.852], [5.308, 9.598, 5.741], [4.627, 8.132, 5.39], [0.841, 7.464, 6.493], [4.285, 0.281, 5.324], [6.898, 2.141, 10.129], [4.979, 0.571, 10.037], [9.859, 9.836, 12.108], [10.347, 3.26, 11.605], [4.343, 5.45, 5.637], [10.323, 6.791, 9.147], [6.466, 5.483, 10.69], [7.165, 4.544, 9.596], [2.999, 0.624, 15.404], [5.437, 6.01, 18.436], [2.764, 5.166, 9.874], [10.142, 1.966, 12.449], [1.712, 0.873, 5.259], [9.949, 6.97, 14.28], [5.713, 2.112, 12.304], [3.855, 2.867, 21.621], [8.722, 9.691, 15.731], [8.431, 8.75, 17.445], [9.056, 8.114, 23.575], [4.61, 6.067, 16.227], [10.353, 2.862, 23.203], [2.441, 8.115, 22.102], [5.105, 2.863, 23.205], [6.576, 9.863, 21.813], [3.617, 2.669, 19.428], [2.659, 8.189, 20.02], [9.105, 6.362, 21.618], [9.254, 6.338, 19.52], [9.056, 1.116, 23.575], [10.352, 6.362, 23.203], [10.354, 9.862, 23.204], [7.69, 1.113, 22.1], [9.193, 2.963, 19.574], [3.184, 4.531, 16.127], [9.573, 1.998, 16.594], [9.702, 4.558, 12.406], [9.105, 9.862, 21.618], [3.807, 8.116, 23.579], [3.686, 2.601, 15.693], [2.71, 0.212, 12.073], [3.806, 4.619, 23.579], [2.44, 4.616, 22.104], [3.761, 6.589, 19.503], [8.571, 6.179, 14.414], [0.997, 4.613, 23.626], [3.806, 1.116, 23.578], [9.056, 4.614, 23.576], [1.328, 6.365, 21.814], [5.174, 8.126, 19.677], [9.106, 2.863, 21.617], [6.249, 8.112, 23.623], [2.562, 1.031, 20.009], [6.578, 2.862, 21.814], [2.92, 4.633, 19.821], [5.104, 9.862, 23.204], [6.685, 7.936, 18.27], [9.387, 3.843, 15.832], [6.248, 1.112, 23.626], [8.004, 2.959, 17.876], [1.327, 2.863, 21.816], [1.327, 9.865, 21.815], [7.691, 4.613, 22.1], [10.352, 1.793, 18.52], [2.44, 1.114, 22.104], [6.822, 4.621, 18.088], [0.149, 7.335, 18.638], [7.69, 8.113, 22.1], [4.052, 9.835, 19.494], [8.038, 8.061, 19.953], [3.163, 9.83, 17.716], [3.855, 9.864, 21.62], [5.104, 6.362, 23.204], [6.576, 6.362, 21.813], [3.856, 6.366, 21.619], [5.412, 1.558, 16.32], [6.5, 4.893, 16.068], [0.998, 8.113, 23.627], [0.508, 0.356, 16.526], [8.017, 6.26, 17.954], [6.453, 1.382, 18.162], [5.039, 1.137, 19.623], [5.93, 9.896, 18.017], [0.998, 1.112, 23.627], [3.109, 6.699, 17.563], [6.248, 4.612, 23.625], [2.092, 2.842, 14.377], [8.19, 0.671, 17.109], [9.603, 9.872, 19.153], [10.022, 8.488, 14.745], [2.557, 5.023, 13.692], [1.18, 0.744, 13.788], [2.757, 2.197, 17.537], [7.138, 9.83, 14.647], [4.979, 9.761, 15.72], [7.35, 3.513, 13.788], [3.91, 6.634, 14.525], [0.741, 6.149, 14.758], [4.656, 3.672, 14.095], [10.299, 4.616, 19.032], [7.945, 1.211, 19.88], [5.352, 3.26, 18.446], [2.166, 0.555, 17.037], [5.743, 7.732, 16.468], [7.819, 4.585, 19.981], [8.007, 4.621, 15.054], [1.105, 5.634, 17.269], [7.946, 0.69, 12.822]]}, "run_times": ["melt and quench of 2 cells with the learned potential PET-MAD, 64 runs (164 atoms): 2,437 to 4,564 s each on 4 vCPUs (AMD EPYC, Intel Xeon).", "r²SCAN relaxation, 128 runs (164 atoms): 139 to 1,220 s each on 16 vCPUs (AMD EPYC, Intel Xeon).", "HSE06 single point, 4 runs (164 atoms): 522 to 1,167 s each on 16 vCPUs (AMD EPYC, Intel Xeon)."]}